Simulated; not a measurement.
{"material": "amorphous SiO₂/largely crystalline HfO₂ with an oxide layer of 50% Sr and 50% V", "family": "dipole layers between amorphous silica and largely crystalline hafnia", "design": {"dopant": "V", "codopant": "Sr", "share": 50}, "added_cations_1e14_per_cm2": {"Sr": 3.63, "V": 3.63}, "method": "Learned potentials made this structure. NEP89 quenched the two films, and PET-MAD relaxed them, and then, with every mass set to 25 u, melted the middle of the stack at 5000 K, held it at 3200 K for 4.5 ps, cooled it to 1400 K in 9 ps and then to 100 K, and relaxed it. r²SCAN at 500 eV (PAW, Γ point, dipole correction) then relaxed it for up to 12 steps, towards 0.12 eV/Å. Atoms tagged 0 stayed where the potentials put them, and those tagged 2 moved as one body. The undoped stacks' and crystalline oxides' values were calculated beforehand in the DFT code, with the same PAW files. A threshold shift is the vacuum step of a blank, which is the same stack with a layer of HfO₂, less this stack's.", "check_against_measurements": "This method missed its check: for six elements, differences between mean shifts were 0.32 V off, where 0.25 was allowed and predicting no change gives 0.44. That supports a large change's direction, and not its size. The other quantities are unchecked. Measured with Sr alone, in other stacks: the most negative of five caps of unknown dose (Kirsch et al., Applied Physics Letters, 2008), whose shifts were 0.25 to 0.6 V in size (Sivasubramani et al., VLSI Symposium 2007). No measured shift was compared for V.", "limits": "There is no silicon channel, gate metal or fixed charge, and the layer was put at the interface by hand. The potentials have no explicit long-range electrostatics. PET-MAD's energies favour large dipoles more than r²SCAN's do, so it probably exaggerates differences between layers. The slab's free faces can set its gap. The melt's height is fixed by an assumed volume for each oxide, which the added thickness mostly repeats.", "note": "This is one small glass. Its step scatters from glass to glass by 0.6 to 1.2 V, depending on the layer, so only the mean of many is a prediction. A state's shares are as the DFT code divides it among the atoms, and another division would give other shares.", "zero_of_the_shifts": "The blank only adds HfO₂ to HfO₂, which should shift nothing, yet its vacuum step lies 0.26 ± 0.05 V from that of the stack with no layer, for an unknown cause. So the zero of these shifts is unsure by about that much, and those from the blank were mostly more negative than the measured ones.", "threshold_shift_of_all_cells_V": {"mean": -0.648, "standard_error": 0.08, "cells": 126, "mean_from_the_stack_with_no_layer": -0.387}, "r2SCAN": {"vacuum_step_hafnia_less_silica_eV": -0.34, "slab_gap_eV": 1.481, "highest_filled_state_shares": {"O": 0.94, "Si": 0.0, "Hf": 0.05, "Sr": 0.01, "V": 0.0}, "lowest_empty_state_shares": {"O": 0.27, "Si": 0.02, "Hf": 0.0, "Sr": 0.0, "V": 0.71}, "threshold_shift_V": -1.485, "largest_force_left_eV_per_angstrom": 0.087, "dopants": {"Sr": {"effective_coordination_number": 5.06, "oxygen_bond_angstrom": 2.502, "share_of_its_oxygens_on_Si": 0.0, "share_of_its_oxygens_on_Hf": 0.69}, "V": {"effective_coordination_number": 3.71, "oxygen_bond_angstrom": 1.702, "share_of_its_oxygens_on_Si": 0.4, "share_of_its_oxygens_on_Hf": 0.13}}, "Si_O_Si_bridges": 45, "oxygens_on_one_Si": 6, "O_O_bonds": 0}, "structure_from_the_learned_potentials": {"cell_angstrom": [10.5, 10.5, 30.0], "elements": "O Si O O O O O O Si Si O O O Si O O O Si O O Si O O O Si Si O Si Si Si Si O O O O O O Si Si O Si O Si O O O O O Si Si O O O Si O O O Si O O Si O Si O O Si Si O O O O O Hf O O O Hf O O O O O O O O O Hf O Hf O O O O O O O Hf O O O O O Hf O Hf O O O Hf O Hf Hf Hf O O O Hf O Hf Hf O O O Hf Hf O Hf O Hf O O Hf O O O Hf O Hf Hf Hf O Hf O O Sr O O V Sr O O V O O V O O O Sr O O Sr O V O O", "tags": "1100001100011111010100011011000110001000100101011100010010010101011010002121112222112222121221221112211112122222121211112112212221221111121221111111111111111111111111", "positions_angstrom": [[0.502, 4.471, 11.839], [0.796, 1.1, 9.446], [7.84, 9.416, 5.878], [8.157, 5.403, 7.667], [1.144, 0.239, 6.125], [3.814, 4.537, 5.865], [4.414, 9.78, 10.055], [6.549, 0.955, 9.988], [5.002, 1.686, 6.4], [2.759, 5.348, 6.828], [5.724, 2.92, 5.654], [4.24, 1.283, 11.989], [2.965, 9.198, 12.36], [2.945, 9.596, 10.724], [5.582, 6.385, 12.918], [3.087, 6.382, 12.202], [7.448, 3.324, 9.176], [9.413, 4.75, 11.626], [1.737, 1.59, 8.247], [2.253, 8.116, 10.408], [8.158, 5.497, 6.04], [0.932, 2.723, 5.927], [3.029, 6.828, 6.246], [9.16, 5.025, 10.061], [8.446, 9.326, 11.364], [9.995, 9.21, 8.93], [9.634, 8.716, 10.415], [1.031, 2.974, 11.558], [6.322, 9.556, 6.444], [4.019, 7.942, 6.862], [8.679, 4.283, 8.718], [5.03, 5.789, 10.328], [9.053, 6.036, 12.492], [1.177, 5.092, 6.727], [6.14, 9.698, 8.062], [0.122, 8.522, 5.882], [0.449, 2.059, 12.816], [4.744, 5.787, 8.724], [5.435, 4.437, 6.109], [9.903, 0.354, 8.98], [4.537, 5.691, 11.898], [5.652, 0.36, 5.784], [0.051, 3.935, 6.505], [4.42, 4.13, 12.387], [9.838, 3.474, 7.899], [5.015, 3.059, 10.163], [8.956, 8.503, 7.918], [1.817, 0.225, 10.387], [9.713, 7.352, 13.175], [6.162, 2.352, 9.287], [4.578, 7.365, 8.299], [5.369, 8.294, 6.03], [9.338, 4.465, 5.551], [2.216, 7.728, 12.007], [8.583, 6.984, 5.64], [2.973, 9.179, 6.771], [0.22, 2.346, 10.305], [1.333, 9.26, 6.728], [5.412, 1.902, 7.946], [2.546, 3.001, 11.138], [9.041, 8.372, 6.296], [5.258, 2.206, 14.144], [1.845, 1.586, 6.627], [7.008, 9.091, 10.63], [5.596, 4.886, 7.671], [4.114, 2.803, 11.465], [5.992, 9.965, 9.664], [3.397, 1.702, 6.218], [8.701, 8.564, 12.763], [3.217, 5.222, 8.411], [0.969, 8.95, 8.285], [6.674, 5.241, 5.41], [6.512, 7.741, 24.163], [1.612, 0.897, 19.094], [10.468, 6.002, 24.537], [1.239, 6.124, 20.313], [7.934, 9.644, 18.867], [9.626, 2.439, 20.834], [2.41, 9.499, 24.584], [5.215, 9.49, 24.533], [2.728, 4.243, 22.76], [0.009, 4.254, 22.574], [4.022, 9.513, 20.964], [2.773, 1.501, 14.433], [2.411, 5.993, 24.578], [7.984, 0.744, 22.772], [6.51, 0.742, 24.16], [7.656, 9.495, 24.59], [0.373, 4.371, 20.538], [0.015, 0.745, 22.577], [7.11, 3.936, 19.413], [10.46, 2.506, 24.528], [2.734, 0.744, 22.769], [9.613, 7.183, 14.773], [5.265, 7.735, 22.575], [7.987, 7.748, 22.779], [2.597, 9.484, 19.07], [4.201, 4.235, 18.674], [6.517, 9.228, 20.295], [5.258, 4.24, 22.567], [2.404, 2.498, 24.579], [6.724, 7.527, 15.336], [5.438, 0.573, 20.478], [9.283, 9.571, 20.933], [3.109, 2.455, 18.698], [0.017, 7.76, 22.584], [2.778, 9.996, 17.088], [7.981, 4.25, 22.767], [3.849, 5.992, 23.05], [7.652, 2.495, 24.578], [9.099, 5.998, 23.063], [1.261, 4.247, 24.157], [5.286, 4.404, 20.289], [5.264, 0.737, 22.572], [1.148, 8.133, 18.612], [5.214, 5.986, 24.529], [5.113, 7.747, 20.427], [8.859, 2.379, 17.102], [0.088, 7.817, 20.336], [8.222, 5.812, 19.19], [5.209, 2.493, 24.526], [6.384, 6.282, 19.843], [3.986, 7.971, 18.824], [1.266, 7.748, 24.167], [1.261, 0.747, 24.162], [4.102, 5.972, 20.952], [3.85, 9.494, 23.056], [7.656, 5.991, 24.588], [9.094, 2.499, 23.054], [4.189, 0.57, 18.936], [10.466, 9.506, 24.548], [3.845, 2.494, 23.049], [4.548, 2.486, 20.786], [6.416, 9.851, 17.587], [8.692, 8.854, 16.801], [8.53, 2.509, 18.982], [9.503, 0.507, 18.79], [6.506, 4.242, 24.155], [0.158, 0.562, 20.485], [9.103, 9.498, 23.068], [2.735, 7.746, 22.772], [4.697, 0.028, 16.851], [1.903, 3.321, 20.05], [9.675, 4.34, 18.922], [7.026, 2.573, 15.728], [8.283, 6.176, 17.116], [8.739, 0.414, 11.666], [5.6, 6.266, 14.721], [3.678, 3.621, 15.437], [4.82, 1.976, 16.854], [7.122, 1.135, 19.581], [8.349, 7.453, 16.02], [1.334, 9.426, 20.766], [4.817, 10.175, 14.808], [9.201, 1.783, 12.666], [6.174, 4.778, 15.131], [8.685, 1.481, 14.151], [2.092, 2.987, 17.135], [2.584, 6.103, 18.31], [8.84, 7.776, 19.172], [9.24, 5.958, 20.962], [0.589, 1.094, 16.774], [4.076, 6.256, 15.359], [4.214, 0.958, 13.818], [8.624, 3.396, 12.146], [0.761, 7.571, 12.71]]}, "structure_after_r2SCAN": {"cell_angstrom": [10.5, 10.5, 30.0], "elements": "O Si O O O O O O Si Si O O O Si O O O Si O O Si O O O Si Si O Si Si Si Si O O O O O O Si Si O Si O Si O O O O O Si Si O O O Si O O O Si O O Si O Si O O Si Si O O O O O Hf O O O Hf O O O O O O O O O Hf O Hf O O O O O O O Hf O O O O O Hf O Hf O O O Hf O Hf Hf Hf O O O Hf O Hf Hf O O O Hf Hf O Hf O Hf O O Hf O O O Hf O Hf Hf Hf O Hf O O Sr O O V Sr O O V O O V O O O Sr O O Sr O V O O", "tags": "1100001100011111010100011011000110001000100101011100010010010101011010002121112222112222121221221112211112122222121211112112212221221111121221111111111111111111111111", "positions_angstrom": [[0.609, 4.39, 11.853], [0.83, 1.058, 9.455], [7.84, 9.416, 5.878], [8.157, 5.403, 7.667], [1.144, 0.239, 6.125], [3.814, 4.537, 5.865], [4.465, 9.815, 10.088], [6.603, 0.957, 9.965], [5.002, 1.686, 6.4], [2.759, 5.348, 6.828], [5.724, 2.92, 5.654], [4.745, 1.465, 12.286], [2.956, 9.146, 12.309], [2.985, 9.526, 10.69], [5.784, 6.618, 12.839], [3.239, 6.389, 12.207], [7.448, 3.324, 9.176], [9.518, 4.665, 11.638], [1.737, 1.59, 8.247], [2.37, 8.028, 10.326], [8.158, 5.497, 6.04], [0.932, 2.723, 5.927], [3.029, 6.828, 6.246], [9.213, 4.961, 10.08], [8.492, 9.267, 11.384], [9.995, 9.21, 8.93], [9.673, 8.695, 10.407], [1.158, 2.883, 11.67], [6.322, 9.556, 6.444], [4.019, 7.942, 6.862], [8.679, 4.283, 8.718], [5.12, 5.822, 10.301], [9.14, 5.918, 12.547], [1.177, 5.092, 6.727], [6.14, 9.698, 8.062], [0.122, 8.522, 5.882], [0.513, 1.971, 12.894], [4.744, 5.787, 8.724], [5.435, 4.437, 6.109], [9.903, 0.354, 8.98], [4.738, 5.807, 11.91], [5.652, 0.36, 5.784], [0.051, 3.935, 6.505], [4.679, 4.254, 12.407], [9.838, 3.474, 7.899], [5.005, 3.039, 10.169], [8.956, 8.503, 7.918], [1.862, 0.149, 10.342], [9.816, 7.266, 13.15], [6.163, 2.35, 9.292], [4.578, 7.365, 8.299], [5.369, 8.294, 6.03], [9.338, 4.465, 5.551], [2.293, 7.661, 11.936], [8.583, 6.984, 5.64], [2.973, 9.179, 6.771], [0.383, 2.304, 10.367], [1.333, 9.26, 6.728], [5.412, 1.902, 7.946], [2.715, 2.851, 11.477], [9.041, 8.372, 6.296], [5.972, 2.68, 14.295], [1.845, 1.586, 6.627], [7.055, 9.084, 10.625], [5.596, 4.886, 7.671], [4.326, 2.866, 11.622], [6.04, 9.967, 9.673], [3.397, 1.702, 6.218], [8.758, 8.439, 12.737], [3.217, 5.222, 8.411], [0.969, 8.95, 8.285], [6.674, 5.241, 5.41], [7.423, 8.229, 24.391], [2.566, 1.41, 19.424], [11.379, 6.49, 24.764], [2.113, 6.626, 20.621], [8.84, 10.13, 19.098], [10.552, 2.931, 21.023], [3.321, 9.986, 24.811], [6.126, 9.978, 24.76], [3.64, 4.731, 22.987], [0.92, 4.742, 22.801], [4.934, 10.006, 21.185], [3.479, 1.958, 14.768], [3.322, 6.48, 24.805], [8.895, 1.232, 23.0], [7.421, 1.229, 24.387], [8.567, 9.982, 24.817], [1.224, 4.873, 20.761], [0.926, 1.233, 22.804], [8.023, 4.409, 19.637], [11.372, 2.993, 24.755], [3.645, 1.231, 22.996], [9.877, 7.187, 14.751], [6.176, 8.223, 22.802], [8.898, 8.236, 23.006], [3.519, 9.965, 19.354], [5.173, 4.695, 18.901], [7.426, 9.71, 20.496], [6.169, 4.728, 22.794], [3.315, 2.985, 24.806], [7.173, 7.931, 15.342], [6.371, 1.058, 20.717], [10.162, 10.045, 21.133], [4.033, 2.946, 19.002], [0.928, 8.247, 22.811], [3.676, 10.515, 17.37], [8.892, 4.737, 22.994], [4.76, 6.48, 23.278], [8.563, 2.982, 24.806], [10.01, 6.486, 23.29], [2.172, 4.734, 24.384], [6.219, 4.889, 20.536], [6.175, 1.225, 22.799], [2.089, 8.607, 18.878], [6.125, 6.474, 24.756], [6.029, 8.226, 20.669], [9.663, 2.858, 17.257], [0.971, 8.302, 20.56], [9.095, 6.301, 19.376], [6.12, 2.981, 24.753], [7.307, 6.754, 20.134], [4.92, 8.465, 19.056], [2.178, 8.236, 24.394], [2.172, 1.235, 24.389], [5.0, 6.457, 21.156], [4.761, 9.982, 23.283], [8.568, 6.479, 24.815], [10.005, 2.986, 23.281], [5.149, 1.065, 19.158], [11.377, 9.994, 24.775], [4.756, 2.982, 23.276], [5.439, 2.965, 21.009], [7.36, 10.34, 17.788], [9.37, 9.09, 16.72], [9.435, 2.997, 19.15], [10.439, 0.977, 18.963], [7.418, 4.73, 24.382], [1.037, 1.041, 20.715], [10.014, 9.986, 23.295], [3.646, 8.234, 22.999], [5.609, 0.506, 17.102], [2.823, 3.943, 20.242], [10.563, 4.85, 19.101], [7.816, 3.177, 15.902], [8.733, 6.544, 17.303], [8.801, 0.341, 11.738], [6.074, 6.69, 14.655], [4.422, 4.068, 15.685], [5.746, 2.439, 17.01], [8.069, 1.612, 19.835], [8.79, 7.723, 16.088], [2.218, 9.908, 21.013], [5.56, 10.624, 15.041], [9.263, 1.71, 12.74], [6.762, 5.254, 15.068], [8.753, 1.473, 14.227], [3.0, 3.43, 17.436], [3.511, 6.54, 18.688], [9.764, 8.254, 19.272], [10.114, 6.467, 21.162], [1.61, 1.513, 16.996], [4.626, 6.635, 15.425], [4.923, 1.418, 14.114], [8.736, 3.312, 12.174], [0.822, 7.451, 12.562]]}, "run_times": ["melt and quench of 2 cells with the learned potential PET-MAD, 64 runs (166 atoms): 2,007 to 5,670 s each on 4 vCPUs (AMD EPYC, Intel Xeon).", "r²SCAN relaxation, 128 runs (166 atoms): 115 to 1,144 s each on 16 vCPUs (AMD EPYC, Intel Xeon).", "HSE06 single point, 4 runs (166 atoms): 723 to 1,045 s each on 16 vCPUs (AMD EPYC, Intel Xeon)."]}